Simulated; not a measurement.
{"formula": "CrAl6", "space_group": "Cmcm", "property": "magnetic ground state among collinear orders", "method": {"name": "r²SCAN", "program": "dft", "known_error": "On metals of V to Ni other than oxides and halides in our tests, it told rightly whether a magnet has a net moment or is an antiferromagnet in 82 of 96, made strong magnets' net moments 14% too large on average, and gave moments to 13 of 22 that have no magnetic order. Its competing phases and elements may have used any of our builds. Put on one zero, their energies agreed within 0.13 meV per atom in nine of ten, but about one magnetic run in fifty ended in another state."}, "notes": ["The moments are spins alone, and a site's is that within a sphere whose radius is about 0.4 of its atom's shortest bond.", "r²SCAN puts the magnetic metals Cr, Fe and Co too low in energy beside many of their compounds, so one that has been made can seem unstable, most of all where that element is among its competing phases.", "Plain r²SCAN's moments in the antiferromagnetic metals that we tested were about right where the measured ones are large, but 1 to 2 μB too high where those are about 2 μB or less. Plain r²SCAN also gives moments, small or large, to many metals that have no magnetic order."], "caution": "Some of these results are doubtful; see the notes after them.", "structure": {"cell": {"a": 7.583, "b": 6.488, "c": 8.941}, "sites": [["Cr", "4c", 0, 0.0404, 0.25], ["Al", "8e", 0.1733, 0, 0], ["Al", "8f", 0, 0.363, 0.1012], ["Al", "8g", 0.1852, 0.712, 0.25]], "relaxed_in": "r²SCAN", "starting_structure": "a calculated one, made by putting other elements into a structure from the Materials Project or the Crystallography Open Database and relaxing it with the learned potential PET-OMat"}, "values": {"magnetic_order": "antiferromagnetic", "kind_of_order_is_decided_in_this_method": true, "net_moment_μB_per_formula_unit": 0.0, "site_moments_μB": {"Cr": [1.67, -1.67]}, "list_of_orders": [{"order": "parallel spins", "energy_meV_per_magnetic_atom": 0}, {"order": "the ground state's order (spins opposed in all of the Cr–Cr pairs at 4.45 Å and all at 5.00 Å)", "energy_meV_per_magnetic_atom": 3.1}, {"order": "spins opposed in all of the Cr–Cr pairs at 4.45 Å and none at 5.00 Å", "energy_meV_per_magnetic_atom": 5.3}, {"order": "spins opposed in half of the Cr–Cr pairs at 4.45 Å and none at 5.00 Å", "energy_meV_per_magnetic_atom": 7.9}]}, "ground_state": {"method": "r²SCAN", "program": "dft", "energy_above_hull_meV_per_atom": 80}, "notes_on_the_results": {"notes": ["By their coarse meshes of k-points, the list's energies can be several meV off.", "Spins are opposed in all of the Cr–Cr pairs at 4.50 Å and in all at 4.99 Å. The spins form alternating (101) layers, 2.9 Å apart.", "This is the lowest state found from 16 collinear starts. The list's distances and energies, per Cr, are from rougher runs with fewer k-points, on the structure relaxed from parallel spins. With the two compared states relaxed and with the full k-points, this state lies 8.5 meV per Cr below parallel spins. The list leaves out further states, from +10.8 up.", "This order ends lower than in the list, after a relaxation that strains the crystal by up to 1.2%."]}}